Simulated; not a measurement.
{"formula": "Sr2CaPbS4", "space_group": "P2/m", "property": "refractive index and optical absorption", "method": {"name": "r²SCAN with spin–orbit coupling, by independent particles, with the shift that would give HSE06's gap without the coupling, and without excitons, local fields or phonons", "program": "dft", "known_error": "In our tests it missed 15 measured gaps of compounds of Tl, Pb or Bi by 0.4 eV on average, mostly too low, and eight refractive indices were 4% too high."}, "notes": ["Each transition is smeared by 0.1 eV, which limits how well an onset is placed.", "The remaining notes are on the crystal's structure and ground state.", "The gap in r²SCAN+rVV10 is typically 20 to 30% too narrow, by our tests.", "With spin–orbit coupling a gap in r²SCAN+rVV10 is usually too narrow, so it needn't be nearer the real one than the gap without."], "values": {"refractive_index_at_long_wavelengths": 2.39, "electronic_permittivity": 5.71, "refractive_index_at_589_nm": 2.55, "refractive_index_at_589_nm_by_polarisation": {"along a": 2.53, "perpendicular to the ab plane": 2.56, "along b": 2.57}, "birefringence_at_long_wavelengths": 0.028, "birefringence_at_589_nm": 0.041, "abbe_number": 10, "onset_of_direct_absorption_at_1_per_μm_eV": 2.93, "onset_above_band_gap_eV": 0.05, "onset_of_direct_absorption_at_10_per_μm_eV": 3.42, "direct_absorption_at_589_nm_per_μm": 0, "efficiency_of_an_ideal_solar_cell_0.5_μm_thick_by_direct_absorption_percent": 5.4}, "structure": {"cell": {"a": 7.233, "b": 4.185, "c": 7.279, "beta": 109.42}, "sites": [["Sr", "1a", 0, 0, 0], ["Sr", "1f", 0, 0.5, 0.5], ["Ca", "1e", 0.5, 0.5, 0], ["Pb", "1g", 0.5, 0, 0.5], ["S", "2m", 0.2584, 0, 0.7596], ["S", "2n", 0.2534, 0.5, 0.2435]], "relaxed_in": "r²SCAN+rVV10", "starting_structure": "a calculated one from the Alexandria database"}, "ground_state": {"method": "r²SCAN+rVV10", "program": "dft", "energy_above_hull_meV_per_atom": 25, "magnetic_order": "none"}, "notes_on_the_results": {"notes": ["Every transition is moved up by 0.34 eV, which without the coupling would make the least direct gap 3.25 eV, as in HSE06. The coupling narrows r²SCAN's least direct gap by 0.37 eV, to 2.54 eV, which the shift makes 2.88 eV. The band gap is taken as 2.88 eV too, since the change in r²SCAN's would leave the one in HSE06 at 2.92 eV, above that direct gap.", "Some polarisation reaches 1 per μm at 2.90 eV, and at 3.10 eV all of them do, a spread of 0.21 eV. The first polarisation lies at 54° from a and the last at 34° from c, 90° apart.", "Up to 10 eV, the mean ε₂, smoothed by 0.1 eV, has a peak of 9.7 at 5.6 eV.", "Sunlight (AM1.5G) offers 2.6 mA/cm² above the band gap of 2.88 eV, of which a film 500 nm thick on a mirror, with no reflection at its front, absorbs 2.3. With only the radiative loss of a perfect absorber with that gap, a film's efficiency would be 5.4%.", "Without the coupling, by the same functional and shift, absorption would reach 1 per μm at 3.39 eV, which is 0.32 eV above its band gap of 3.07 eV; the spread between polarisations would be 0.48 eV; the index at 589 nm would be 2.49; the Abbe number would be 13.5; a film's efficiency would be 1.6%."]}, "run_times": {"this_property": ["r²SCAN single point, 2 runs (8 atoms): 10 s (48 k-points) and 12 s (200 k-points) on 4 vCPUs (Intel Xeon).", "r²SCAN single point with band energies, 2 runs (8 atoms, 48 k-points): 10 s (bands at 43 k-points) and 13 s (bands at 114 k-points) on 4 vCPUs (Intel Xeon).", "HSE06 single point with band energies (8 atoms, 48 k-points, bands at 7 k-points): 15 s on 16 vCPUs (Intel Xeon).", "r²SCAN+SOC single point with band energies (8 atoms, 48 k-points, with a search for the band edges over many further k-points): 11 s on 16 vCPUs (Intel Xeon).", "r²SCAN+SOC single point with independent-particle optics (8 atoms, 80 k-points, 2,160-point k-mesh for the optics, 176 bands): 4.3 min on 16 vCPUs (Intel Xeon).", "r²SCAN single point with independent-particle optics (8 atoms, 80 k-points, 2,160-point k-mesh for the optics, 88 bands): 45 s on 16 vCPUs (Intel Xeon).", "r²SCAN single point with independent-particle optics (8 atoms, 80 k-points, 88 bands, k·p interpolation between the k-points): 85 s on 4 vCPUs (Intel Xeon).", "Together these used 97 vCPU-minutes."]}}